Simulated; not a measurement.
{"formula": "Bi6WO12", "space_group": "R-3", "property": "point defect", "of": {"defect": "V on W's site"}, "method": {"name": "r²SCAN+rVV10 supercell at one k-point, searched from several starting structures in PBEsol, relaxed in VASP, given its energies by single points in our DFT code, corrected for its size, and set against HSE06's band edges", "program": "VASP 6.6.1 for the supercells' structures, with our DFT code for their energies, our DFT code for the band edges and the permittivity, and pydefect 0.10.1 for the correction", "known_error": "Twenty-nine levels of Ti to Cu, nearly all in tetrahedral semiconductors, were 0.2 eV from measured ones on average, but both in gaps of over 3.5 eV were 0.8 too high; formation energies were 0.5 eV off for Schottky and Frenkel pairs, nearly all in halides, and a like calculation of neutral oxygen vacancies was 0.8 eV off. All those tests but the oxygen vacancies' had VASP's energies for the supercells, and not our DFT code's. The cells weren't relaxed again in our DFT code, which would usually change the energies only slightly."}, "notes": ["Charges from +1 to −2 were calculated, in a supercell of 76 atoms whose images lie 10.4 Å apart. There, at one mean-value k-point, away from Γ, VASP relaxed 16 defect structures with PBEsol, and then, with r²SCAN+rVV10, the best at each charge that the defect held. A relaxation stops, often at its first step in the second functional, once it is predicted to gain under 4 meV more in the first or 8 meV in the second, and that gain is counted. One that runs out of steps may have up to 50 meV left. The size correction (after Kumagai and Oba) uses a static permittivity of 37 to 82 by axis.", "Where V has a partly filled d or f shell, its levels are less sure, since r²SCAN misplaces such a shell.", "This V has no valence electron left to give once the defect's charge is −1, so at +1 the further holes are on the host's atoms. Only the nearest neighbours are listed, so longer bonds may be left out. In such a compound of Bi and W, HSE06's gap may be too wide as well as too narrow, and the levels' depths err with it. The edges' error also passes into the formation energies of charged states, and of those with a shallow or localised carrier.", "The remaining notes are on the crystal's structure and ground state.", "Without spin–orbit coupling, a wide gap in r²SCAN+rVV10 of an oxide of Bi is typically within about 10% of the measured edge of absorption.", "With spin–orbit coupling a gap in r²SCAN+rVV10 is usually too narrow, so it needn't be nearer the real one than the gap without."], "caution": "Some of these results are doubtful; see the notes after them.", "values": {"host_band_gap_eV": 3.33, "stable_charges": null, "transition_levels": [{"charges": "0/-1", "above_valence_band_eV": null, "below_conduction_band_eV": null}, {"charges": "-1/-2", "above_valence_band_eV": 2.16, "below_conduction_band_eV": 1.17}], "formation_energy_with_fermi_level_at_valence_band_top_eV": {"0": null, "-1": 2.8, "-2": 4.96}, "formation_energy_with_fermi_level_in_mid_gap_eV": 1.13, "growth_for_these_energies": {"favours_the_defect": "most", "chemical_potentials_from_elements_at_0_K_eV": {"V": -7.3, "W": -7.09}, "in_equilibrium_with": ["the phases into which the crystal would decompose, in its place", "O₂ gas at 1000 K and 1 bar", "solid Bi₂O₃ from the Materials Project", "solid Bi₂WO₆ from the Materials Project", "solid Bi₂₄V₂O₄₁ from the Materials Project"]}, "unpaired_electrons": {"-1": 0, "-2": 1}}, "structure": {"cell": {"a": 10.357, "c": 9.315}, "sites": [["Bi", "18f", 0.0474, 0.2407, 0.6582], ["W", "3a", 0, 0, 0], ["O", "18f", 0.0423, 0.1704, 0.8835], ["O", "18f", 0.0398, 0.2012, 0.3869]], "relaxed_in": "r²SCAN+rVV10", "starting_structure": "a calculated one from the Alexandria database"}, "ground_state": {"method": "r²SCAN+rVV10", "program": "our DFT code", "energy_above_hull_meV_per_atom": 16, "magnetic_order": "none"}, "notes_on_the_results": {"notes": ["Aligned by the mean electrostatic potential, HSE06's valence-band top lies 0.45 eV below r²SCAN+rVV10's, and its conduction-band bottom 0.33 eV above r²SCAN+rVV10's, whose gap is 2.54 eV with the supercell's settings. These values leave out spin–orbit coupling, which narrows the ground state's gap by 0.53 eV. Unless it is said below, a deep level stays put while those edges move, so its depth changes by that edge's shift.", "The formation energies and levels are from single points in our DFT code with r²SCAN+rVV10, at the same k-point, on the structures that VASP relaxed: the perfect cell's and the defect's at charges of +1, 0, −1 and −2. The elements' energies are our DFT code's too, as the chemical potentials are. The structures, the spins, the orbitals that decide which states count and the trapped hole's binding are VASP's. So are r²SCAN's own gap and band edges above.", "The level (0/−1) isn't settled: at a charge of 0, the search for a trapped hole found only one that has at most a quarter of its orbital on any one atom, and whose depth this method can't give. Such a carrier can still be a small polaron that one atom shares with its neighbours. By r²SCAN or r²SCAN+rVV10, with the self-interaction taken out, most that we examined had over two thirds of their orbital on seven atoms. Whatever that state's energy, the charges +1 and −1 cross 0.72 eV above the valence-band top and 2.60 eV below the conduction-band bottom, so the acceptor level is at least that deep.", "At a charge of −1, it has 6 O at 1.88 to 1.94 Å, where W had 6 O at 1.93 Å. At a charge of −2, with one unpaired electron and 87% of the atoms' spin on one V, it has 6 O at 1.95 to 2.00 Å, where W had 6 O at 1.93 Å. At a charge of +1, it has 4 O at 1.73 to 1.89 Å, where W had 6 O at 1.93 Å (of which 2 O are now 2.20 to 2.55 Å away), and one O atom has moved 0.7 Å away from the defect's site.", "These energies put the crystal 16 meV per atom above its competing phases of other formulas, which is within the functional's error, so it is taken as level with them, which narrows the chemical potentials' range or fixes them.", "These further numbers aren't settled. A state at a charge of 0 isn't counted, since a carrier might trap itself more deeply. If it is counted, then by r²SCAN+rVV10's own states, at +1, 0, −1 and −2, the metastable (0/−1) lies 0.18 eV above the valence-band top. A carrier in a wide orbital is counted from its band edge there, and moves with it from r²SCAN to HSE06. The energy of a hole in a wide orbital depends on the cell. At its one k-point, the perfect crystal's highest filled level lies 0.15 eV below the valence-band top. At a charge of 0 the search for a trapped hole found one that is bound by 0.55 eV, but only 22% of it lies on its leading atom. The distortion that traps the hole costs 0.68 eV, so that its light would peak at 2.09 eV.", "Whether a charge more positive than 0 is stable isn't known, since that turns on an energy that this method can't give.", "These numbers aren't settled, and are only for information. The charges that came out stable are +1, −1 and −2. With the Fermi level at the valence-band top, the formation energy came out at 1.35 eV at a charge of +1 and 2.79 eV or less at 0. A bound isn't a run's energy, but that of the next charge with a weakly bound carrier added. Counted from the valence-band top, the runs put the level (+1/−1) at 0.72 eV.", "O₂ is taken as no richer than at 1000 K and 1 bar, and all else is at 0 K. With the Fermi level less than 0.85 eV below the conduction-band bottom its energy is below zero, so it would form until it had pushed the Fermi level back."]}, "run_times": {"this_property": ["Our DFT code, r²SCAN single point, 2 runs (19 atoms): 6 s (54 k-points) and 16 s (162 k-points) on 4 vCPUs (Intel Xeon 6975P-C).", "Our DFT code, r²SCAN single point with band energies, 3 runs (19 atoms): from 12 s (54 k-points, bands at 40 k-points) to 15 s (54 k-points, bands at 47 k-points) on 4 vCPUs, summing to 39 s.", "Our DFT code, HSE06 single point with band energies (19 atoms, 54 k-points, bands at 3 k-points): 2.0 min on 16 vCPUs (AMD EPYC).", "Our DFT code, r²SCAN DFPT Γ-point phonons, permittivity and Born charges with their ground state (19 atoms, 4×4×4 k-mesh, further k-points of its own for the field's response): 67 s on 16 vCPUs (AMD EPYC).", "pydefect, finite-size charge corrections, 20 runs: 2 to 5 s each on 4 vCPUs (AMD EPYC), summing to 65 s.", "Our DFT code, r²SCAN+rVV10 single point, 5 runs (76 atoms, 1 k-point): from 54 s to 4.1 min (spin-polarised, charged cell) on 4 vCPUs (Intel Xeon), summing to 12 min.", "Our DFT code, r²SCAN+rVV10 single point with band energies (19 atoms, 80 k-points, bands at 4 k-points): 26 s on 4 vCPUs (Intel Xeon).", "Its runs, timed or not, include those on the perfect crystal, and any on an element, but not those behind its hull of competing phases."]}}